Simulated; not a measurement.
{"formula": "BiFeCr2O8", "space_group": "C2/m", "property": "magnetic ordering temperature, exchange couplings and magnons", "method": {"name": "r²SCAN linear response, with a classical Monte Carlo", "program": "The DFT code and UppASD 6.0.2"}, "notes": ["The spins are turned slightly, with all the electrons free to relax, and the energy is mapped on E = −Σ J e·e over pairs of unit vectors, so a positive J favours parallel spins.", "In a ferrimagnet the Curie–Weiss temperature describes only the susceptibility far above the transition, and says little about the transition itself.", "The response leaves out the U with which the crystal was relaxed.", "The Curie–Weiss temperature is much rougher than an ordering temperature, and can have the wrong sign where couplings compete.", "A coupling's neighbours are the number of such pairs that an atom of its first site has, on average.", "An element's sites are numbered as they come in the structure.", "The values leave out spin–orbit coupling.", "The remaining notes are on the crystal's structure and ground state.", "In our tests on oxides, the gap in r²SCAN with a U missed measured ones by 0.5 eV on average, and was about as often too wide as too narrow.", "r²SCAN+U can choose the wrong magnetic order, or give one to a crystal that really has none."], "caution": "Some of these results are doubtful; see the notes after them.", "structure": {"cell": {"a": 6.575, "b": 6.484, "c": 6.102, "beta": 91.35}, "sites": [["Bi", "2a", 0, 0, 0], ["Fe", "2c", 0, 0, 0.5], ["Cr", "4i", 0.4956, 0, 0.7382], ["O", "4i", 0.3171, 0, 0.5068], ["O", "4i", 0.32, 0, 0.0035], ["O", "8j", 0.002, 0.2061, 0.7378]], "relaxed_in": "r²SCAN+U (U = 2.5 eV on Fe and 1 eV on Cr)", "starting_structure": "a calculated one from the Alexandria database"}, "values": {"curie_temperature_K": 227, "mean_field_temperature_K": 351, "curie_weiss_temperature_K": -190, "model_keeps_the_order": true, "magnon_bandwidth_meV": 165, "spin_wave_stiffness_meV_Å2": 957, "exchange_stiffness_pJ_per_m": 2.9, "mean_spins_with_what_they_induce_μB": {"Fe": 4.8, "Cr": 1.9}, "chief_couplings": [{"pair": "Cr–Cr", "distance_Å": 2.91, "neighbours": 1, "spins": "parallel", "J_meV": 40.4}, {"pair": "Cr–Cr", "distance_Å": 3.19, "neighbours": 1, "spins": "parallel", "J_meV": 10.2}, {"pair": "Fe–Cr", "distance_Å": 3.54, "neighbours": 2, "spins": "opposed", "J_meV": -15.4}, {"pair": "Fe–Cr", "distance_Å": 3.55, "neighbours": 4, "spins": "opposed", "J_meV": -9.7}, {"pair": "Fe–Cr", "distance_Å": 3.65, "neighbours": 2, "spins": "opposed", "J_meV": -4.3}, {"pair": "Fe–Cr", "distance_Å": 5.67, "neighbours": 4, "spins": "opposed", "J_meV": -1.4}]}, "ground_state": {"method": "r²SCAN+U", "program": "dft", "energy_above_hull_meV_per_atom": 118, "magnetic_order": "ferrimagnetic"}, "notes_on_the_results": {"notes": ["In this calculation it is an insulator, with a gap of 0.15 eV. That is judged on a k-mesh, between whose points so narrow a gap may close. The moments on O1 (0.18 μB) and O3 (0.10 μB) count as induced, and not as spins. Induced moments are by Hirshfeld's partitioning.", "All of one atom's couplings add up to: Fe +82.3, Cr +94.7 meV. In such a sum each counts as positive where it favours this order. The model fades them out between 7 and 14 Å, and each sum is of the faded ones, though the chief couplings are given whole. In the model, parallel spins lie 60 meV per spin above this order, with the structure held.", "In the model this order is stable against every small turn, so no spiral, canting or other order lies lower.", "The magnons are from linear spin-wave theory without anisotropy. The highest magnons lie above this calculation's gap of about 0.15 eV, though the theory assumes that they lie far below the electrons' own excitations. So their bandwidth may be far too high.", "The response is on a k-mesh of 216 points, with a smearing of 0.05 eV. The DFT code warned that this smearing is too wide for a gap on that mesh, so the couplings may be far from those at 0 K.", "With the same couplings, quantum spins that all had one S would have mean-field and Curie–Weiss temperatures (S + 1)/S times as large as these classical ones. But the model's moments differ in size, and if the real spins do too, no such factor holds.", "For Cr, Mn, Fe and Ni, r²SCAN's couplings are usually too strong (judging by Alaei et al., arXiv:2504.15764). Classical spins order too low, which partly hides that in the temperature."]}, "run_times": {"this_property": ["r²SCAN single point (12 atoms, 108 k-points, spin-polarised, light settings): 2.1 min on 4 vCPUs (AMD EPYC).", "r²SCAN single point with exchange couplings (12 atoms, 216 k-points, spin-polarised): 2.2 min on 16 vCPUs (Intel Xeon).", "UppASD, classical Heisenberg Monte Carlo temperature scan with the model's ground state and spin waves (3 spins and 400 couplings per cell, supercells of some thousands of spins): 2.0 min on 2 vCPUs (AMD EPYC).", "Together these used 47 vCPU-minutes."]}}